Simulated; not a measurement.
{"formula": "Ni3ZnB", "space_group": "Pmma", "property": "relaxed structure and formation energy", "method": {"name": "r²SCAN", "program": "dft", "known_error": "On alloys and other crystals with few anions or none in our tests, it missed measured formation enthalpies by 0.05 eV per atom and volumes by 1.5% on average. Its competing phases and elements may have used any of our builds. Put on one zero, their energies agreed within 0.13 meV per atom in nine of ten, but about one magnetic run in fifty ended in another state."}, "notes": ["A learned potential took the relaxation's first steps, and DFT finished it. No distortion of lower symmetry was looked for, except any that an order of spins or orbitals brings, so the crystal may be unstable against one.", "The hull is built from a list of measured and predicted phases of these elements, in the same method. Most of those were relaxed by a learned potential and then loosely by DFT, which in a few left the potential's cell as it was.", "In our tests the cohesive energies of 22 transition metals missed by 0.4 eV per atom on average, and a compound carries its elements' errors in proportion.", "The states at the Fermi level are averaged over about 0.1 eV.", "A label such as Ni1 counts that element's sites, in the structure's order.", "Our list of phases has no other structure of this formula, so none was compared."], "values": {"formation_energy_eV_per_atom": -0.197, "energy_above_hull_meV_per_atom": 81, "cohesive_energy_eV_per_atom": 4.52, "band_gap_eV": 0.0, "states_at_fermi_level_per_eV_per_atom": 0.4, "unenhanced_sommerfeld_coefficient_mJ_per_K2_per_mol_of_atoms": 0.95, "density_g_per_cm3": 8.46, "volume_Å3_per_atom": 9.9, "magnetic_order": "none", "dimensions_of_bonding": 3, "is_polar": false, "nearest_neighbours_Å": {"Ni–B": 2.11, "Zn–Zn": 2.49}, "neighbours": {"Ni1": "4 B at 2.12 Å, 6 Ni (2 at 2.39, 2 at 2.45 and 2 at 2.49 Å) and 2 Zn at 2.54 Å", "Ni2": "2 B at 2.11 Å (72° apart), 6 Ni at 2.39 to 2.69 Å and 4 Zn (2 at 2.50 and 2 at 2.54 Å)", "Zn": "2 Zn at 2.49 Å and 10 Ni (4 at 2.50 and 6 at 2.54 Å)", "B": "8 Ni (4 at 2.11 and 4 at 2.12 Å) [BNi₈ cube]"}, "lowest_mixture_of_other_formulas": [{"formula": "Ni3Zn2B", "space_group": "C2/m", "share_of_atoms": 0.462, "formation_energy_eV_per_atom": -0.283, "structure_is_from": "OQMD"}, {"formula": "Ni20Zn3B6", "space_group": "Fm-3m", "share_of_atoms": 0.446, "formation_energy_eV_per_atom": -0.271, "structure_is_from": "the Materials Project"}, {"formula": "Ni2B", "space_group": "I4/mcm", "share_of_atoms": 0.092, "formation_energy_eV_per_atom": -0.288, "structure_is_from": "the Materials Project"}], "energy_above_that_mixture_meV_per_atom": 81}, "structure": {"cell": {"a": 6.767, "b": 2.488, "c": 5.882}, "sites": [["Ni", "2e", 0.25, 0, 0.0528], ["Ni", "4i", 0.0516, 0, 0.7173], ["Zn", "2f", 0.25, 0.5, 0.4287], ["B", "2b", 0, 0.5, 0]], "relaxed_in": "r²SCAN", "before_relaxation": {"source": "a calculated one from the Alexandria database", "space_group": "Pmma", "cell": {"a": 6.847, "b": 2.514, "c": 5.959}, "sites": [["Ni", "2e", 0.25, 0, 0.053], ["Ni", "4i", 0.0518, 0, 0.7187], ["Zn", "2f", 0.25, 0.5, 0.4291], ["B", "2b", 0, 0.5, 0]]}}, "notes_on_the_results": {"notes": ["The formation energy is relative to ferromagnetic fcc Ni, hcp Zn and α-rhombohedral B.", "No lower state came from starting with parallel spins."]}, "run_times": {"relaxation_and_ground_state": ["The learned potential PET-OMat, first guess at the structure, which DFT may not use (10 atoms): 9 s on 4 vCPUs (Intel Xeon).", "r²SCAN single point, 5 runs (10 atoms): from 11 s (330 k-points, light settings) to 31 s (840 k-points) on 4 vCPUs, summing to 96 s.", "r²SCAN relaxation, 2 runs (10 atoms): 8 s (352 k-points, 6 steps) and 26 s (840 k-points, 4 steps) on 16 vCPUs.", "r²SCAN single point with band energies (10 atoms, 440 k-points, bands at 364 k-points): 14 s on 16 vCPUs (AMD EPYC).", "Together these used 20 vCPU-minutes."]}}